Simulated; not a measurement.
{"formula": "RbGdTeSe", "space_group": "R3m", "property": "refractive index and optical absorption", "method": {"name": "r²SCAN+rVV10 by independent particles, moved to HSE06's gap, without excitons, local fields, phonons or spin–orbit coupling", "program": "dft", "known_error": "We have no test on magnets, and in our tests on 54 other crystals with direct gaps over 1.2 eV, it missed the refractive index measured below the gap by 3% on average."}, "notes": ["In a magnet one shift for all transitions is crude, and those within an ion's own shell, which colour many such crystals, are missing. If p, d or f levels of Te form a band edge, spin–orbit coupling mixes them, which can brighten a weak or forbidden transition, though not one that parity forbids, and can shrink the spread between polarisations. r²SCAN+rVV10 misplaces the f levels of Gd, so the transitions from or to them are unreliable.", "The onsets share the error of HSE06's gap. In our tests on 150 semiconductors to which it gave 1 to 4 eV, HSE06 missed the measured gap by 0.3 eV on average, and was up to about 1 eV too narrow in ionic ones.", "The remaining notes are on the crystal's structure and ground state.", "The gap in r²SCAN+rVV10 is typically 20 to 30% too narrow, by our tests.", "With spin–orbit coupling a gap in r²SCAN+rVV10 is usually too narrow, so it needn't be nearer the real one than the gap without.", "r²SCAN+rVV10 can choose the wrong magnetic order, or give one to a crystal that really has none."], "caution": "Some of these results are doubtful; see the notes after them.", "structure": {"cell": {"a": 4.375, "c": 24.559}, "sites": [["Rb", "3a", 0, 0, 0], ["Gd", "3a", 0, 0, 0.49], ["Te", "3a", 0, 0, 0.23], ["Se", "3a", 0, 0, 0.7626]], "relaxed_in": "r²SCAN+rVV10", "starting_structure": "a calculated one from the Open Quantum Materials Database"}, "values": {"refractive_index_at_long_wavelengths": 2.41, "electronic_permittivity": 5.81, "refractive_index_at_589_nm": 2.68, "refractive_index_at_589_nm_by_polarisation": {"across c": 2.77, "along c": 2.49}, "birefringence_at_long_wavelengths": 0.15, "birefringence_at_589_nm": 0.3, "abbe_number": null, "onset_of_direct_absorption_at_1_per_μm_eV": 2.44, "onset_above_band_gap_eV": 0.34, "onset_of_direct_absorption_at_10_per_μm_eV": 2.87, "direct_absorption_at_589_nm_per_μm": 0, "efficiency_of_an_ideal_solar_cell_0.5_μm_thick_by_direct_absorption_percent": 12.3}, "ground_state": {"method": "r²SCAN+rVV10", "program": "dft", "energy_above_hull_meV_per_atom": 13, "magnetic_order": "antiferromagnetic"}, "notes_on_the_results": {"notes": ["Every transition is moved up by 0.38 eV, which makes the least direct gap 2.21 eV, as in HSE06. The band gap in HSE06 is 2.10 eV, and without phonons nothing is absorbed between the two.", "The transition across r²SCAN+rVV10's least direct gap is weak: its Kane energy 2|p|²/m is 0.20 eV, as a mean over polarisations (0.30 across c and 0.00 along c). That is summed over the 2 transitions within about 0.03 eV of the lowest. The first transition at that point whose mean Kane energy is 1 eV or more lies 0.64 eV higher.", "Some polarisation reaches 1 per μm at 2.29 eV, and at 2.89 eV all of them do, a spread of 0.61 eV. By axis, it is first reached at 2.39 eV across c and 2.89 eV along c.", "Up to 9 eV, the mean ε₂, smoothed by 0.1 eV, has peaks of 7.6 at 3.4 eV and 7.5 at 6.6 eV.", "The mean index rises by 0.3225 from 656 to 486 nm, for an Abbe number of 5.2, which doesn't count, since the crystal absorbs at or near those wavelengths.", "Sunlight (AM1.5G) offers 12.4 mA/cm² above the band gap of 2.10 eV, of which a film 500 nm thick on a mirror, with no reflection at its front, absorbs 7.5 by direct transitions. With only the radiative loss of a perfect absorber with that gap, a film's efficiency would be 12.3%.", "The order of its spins splits polarisations that the given structure makes alike, so the spread of the onsets is unsure, and the birefringence may owe something to that order.", "Spin–orbit coupling, which is left out, narrows the band gap by an estimated 0.23 eV, and may move the onsets by as much. The absorption at 589 nm could then be much stronger."]}, "run_times": {"this_property": ["HSE06 single point with band energies (8 atoms, 30 k-points, bands at 5 k-points, spin-polarised): 32 s on 16 vCPUs (AMD EPYC).", "PBEsol+U single point (8 atoms, 12 k-points, spin-polarised): 16 s on 4 vCPUs (Intel Xeon).", "HSE06 single point (8 atoms, 30 k-points, spin-polarised): 19 s on 16 vCPUs (Intel Xeon).", "r²SCAN+rVV10 single point with independent-particle optics (8 atoms, 196 k-points, 130 bands, k·p interpolation between the k-points, spin-polarised): 89 s on 16 vCPUs (Intel Xeon).", "r²SCAN+rVV10 single point with independent-particle optics (8 atoms, 196 k-points, 1 k-point for the optics, 41 empty bands, spin-polarised): 30 s on 16 vCPUs (AMD EPYC).", "Together these used 46 vCPU-minutes."]}}